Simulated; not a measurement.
{"film": "amorphous Na₂Si₂O₅", "guest": "Na", "charge": "+1", "method": "Plane-wave PAW DFT in our DFT code, at Γ, in fixed periodic cells with one added atom of the guest. Many starts were proposed by a learned potential, and r²SCAN found every structure here, with a cutoff of 330 eV, coarse grids and a held total spin. Energies are single points at those structures, with a free spin and the program's search for lower electronic states, in r²SCAN, r²SCAN+rVV10 and PBEsol at 570 eV, and in HSE06 and DD-PBE0 at 510 eV. (The cutoffs are smooth, and the program's warnings quote their upper ends, 10% higher.) Another method may prefer another site, spin or path than r²SCAN's. DD-PBE0 is PBE0 with 1/ε∞ of exact exchange, here 0.44. A full shell with a wide gap was tested for a magnetic state only in r²SCAN. There is no spin–orbit coupling, and no thermal or zero-point term. A cell's highest filled and lowest empty Kohn–Sham levels are given where they lie at the guest, shifted for its images, which can put them outside the gap.", "cells": "The film is modelled by 6 periodic cells, with no surface, which were chosen from 8 for a low energy, a wide gap and few dangling bonds. First the learned potential PET-MAD-S 1.6 quenched them from the melt at a median rate of about 70 K/ps, with springs to keep hot anions from pairing. r²SCAN, in an earlier build of our DFT code, then aged each by keeping whichever of over 100 local disturbances lowered it, and r²SCAN+rVV10 relaxed it to zero stress. This record uses 2 of them.", "check_against_measurements": "This film and charge haven't been checked. In the method's main check, which it missed, singly charged ions' barriers in SiO₂ and As₂Se₃ were about a quarter too low. Six looser comparisons were from 56% too low to 31% too high, and four disputed or doubtful measurements were missed by factors of 2 to 9.", "known_errors": "Cells' barriers scatter by a median 21% of their mean. A missed chain leaves a barrier too high, and a missed site too low. Searched twice as hard from another seed, 11 barriers under 2.8 eV moved by a mean of 7% (37% at worst). Higher ones are usually too high: 11 moved by a mean of 12% (39% at worst), mostly downwards. The RPA, at r²SCAN's structures, differed from 113 full shells' barriers by a mean of 4%, and VASP's r²SCAN from 14 barriers by 1%. In cells four times as large, 9 barriers at charge +1 moved by a mean of 1.4%, and 3 other saddles weren't found again. Real films have rarer and deeper traps, and other defects, than a few small cells do.", "film_alone": {"atoms_in_a_cell": {"Na": 24, "O": 60, "Si": 24}, "density_g_per_cm3": 2.49, "r²SCAN_permittivity_at_Γ_as_a_median_of_three_cells": {"static": 5.92, "optical": 2.27}, "gap_at_Γ_eV": {"r²SCAN": 4.28, "r²SCAN+rVV10": 4.16, "PBEsol": 3.69, "HSE06": 5.36, "DD-PBE0": 8.0}}, "definitions": "A cell's barrier is the highest top on the lowest chain of hops found that takes the guest from its lowest site to a site at least 10 Å away, and counts from the lowest site. The search, in r²SCAN, pulled the guest from the low sites in many directions, ran elastic bands between some of them, converged the saddles that mattered, and relaxed to both sides of each. The other methods were run only at the first site and r²SCAN's one or two highest tops, so they can miss their own highest. It's that atom's own barrier, with no field and no other defect. The charge is the whole cell's, and the barrier has no correction for its images. The film's strain energy is that of its atoms as they stand, with the guest taken away, over the untouched film. Its lasting change compares the last site with the first, each emptied and relaxed. Two of the film's atoms count as bonded up to 0.33 Å over their covalent radii's sum, unless both are Si, Ge, B or P and they share two or more N, O or C neighbours. A bond is listed as broken or made only if their distance also changes by over 0.5 Å, and a metal's contacts with metals, Si or Ge aren't listed.", "this_charge's_mean_energy_over_the_stablest_at_mid-gap_eV": {"r²SCAN": 0.0, "HSE06": 0.0}, "mean_barrier_eV": {"r²SCAN": 0.91, "r²SCAN+rVV10": 0.9, "PBEsol": 0.9, "HSE06": 0.94, "DD-PBE0": 0.9}, "methods_spread_percent_of_r²SCAN's": 4, "methods_agree_on_the_cells'_order": true, "rates": {"about": "log₁₀ of the rate a second of such a move, from each method's mean barrier, with an assumed prefactor of 10¹³ a second, no field, and the film and the charge unchanged. An error of 0.2 eV is 1.5 powers of ten at 400 °C.", "100 °C": {"r²SCAN": 0.7, "r²SCAN+rVV10": 0.8, "PBEsol": 0.8, "HSE06": 0.3, "DD-PBE0": 0.8, "r²SCAN's_slowest_and_fastest_cells": [-3.7, 5.1]}, "400 °C": {"r²SCAN": 6.2, "r²SCAN+rVV10": 6.3, "PBEsol": 6.3, "HSE06": 6.0, "DD-PBE0": 6.3, "r²SCAN's_slowest_and_fastest_cells": [3.8, 8.6]}}, "by_cell": {"cell 1": {"search": "248 pulls and 6 bands met 120 sites and 32 converged saddles, in 12,438 force calls, of which the last 4,079 gained little or nothing.", "barrier_eV": {"r²SCAN": 1.23, "r²SCAN+rVV10": 1.24, "PBEsol": 1.22, "HSE06": 1.24, "DD-PBE0": 1.19, "RPA on r²SCAN's orbitals, at Γ only, with a screening cutoff of 400 eV": 1.28}, "r²SCAN": {"lowest_site": {"film's_bonds_changed": {"broken": {"Na–O": 16, "Si–O": 1}, "made": {"Na–O": 16, "Si–O": 1}}, "neighbours_Å": "O 2.37, O 2.41, O 2.42, O 2.54, O 2.60, Na 3.00", "guest's_Bader_charge_e": 0.9, "cell's_moment_μB": 0, "film's_strain_energy_eV": 1.61, "atoms_within_3.6_Å_of_the_guest_xyz": "O 2.15 -0.99 0.11; O 1.27 1.67 1.18; O -2.35 -0.27 -0.51; O 0.91 0.00 -2.37; O 0.05 -2.60 -0.02; Na -1.08 -0.88 -2.65; Si 1.72 -2.47 -0.03; Na 2.91 0.71 -1.12; O -0.01 0.46 3.21; Si 0.63 1.45 -2.93; Si 0.83 1.79 2.69"}, "highest_top": {"distance_from_the_lowest_site_Å": 6.4, "film's_bonds_changed_since_then": {"broken": {"Na–O": 5}, "made": {"Na–O": 6}}, "neighbours_Å": "O 2.28, O 2.32, Na 2.99, Na 3.26, Na 3.26, Na 3.58", "guest's_Bader_charge_e": 0.9, "cell's_moment_μB": 0, "film's_strain_energy_eV": 1.3, "atoms_within_3.6_Å_of_the_guest_xyz": "O -1.22 -0.92 1.70; O 1.23 1.92 0.45; Si 1.60 1.49 1.94; O 0.28 1.05 2.77; Na -2.88 -0.79 -0.15; Na 2.06 1.62 -1.61; Si -0.60 -0.27 3.02; O -0.21 -2.30 -2.13; O 2.56 0.12 1.87; O -0.06 1.95 -2.55; O -2.87 1.45 0.34; Na -1.52 2.70 -1.01; Na -0.13 -0.30 -3.25; O 2.19 -0.33 -2.82; Na 2.87 -1.69 -1.32"}, "hops": [{"top_eV": 1.08, "neighbours_at_the_top_Å": "O 2.34, O 2.44, O 2.82, O 2.86, O 2.87, Na 3.07, Na 3.14", "next_site_eV": 0.48, "neighbours_there_Å": "O 2.30, O 2.35, O 2.38, O 2.69, Na 2.99", "guest_moves_Å": 3.8, "film's_largest_move_Å": 3.7, "lesser_sites_passed": 1}, {"top_eV": 1.06, "neighbours_at_the_top_Å": "O 2.17, O 2.34, O 2.42, Na 2.82", "next_site_eV": 0.0, "neighbours_there_Å": "O 2.33, O 2.39, O 2.52, O 2.54, O 2.64, O 2.76", "guest_moves_Å": 5.9, "film's_largest_move_Å": 1.2, "lesser_sites_passed": 2}, {"top_eV": 1.01, "neighbours_at_the_top_Å": "O 2.19, O 2.33, O 2.33, O 2.36, O 2.57, Na 2.84", "next_site_eV": 0.82, "neighbours_there_Å": "O 2.24, O 2.26, O 2.35, O 2.52, O 2.55, Na 2.72", "guest_moves_Å": 4.7, "film's_largest_move_Å": 1.6, "lesser_sites_passed": 1}, {"top_eV": 1.23, "neighbours_at_the_top_Å": "O 2.28, O 2.32, Na 2.99, Na 3.26, Na 3.26, Na 3.58", "next_site_eV": 0.73, "neighbours_there_Å": "O 2.40, O 2.46, O 2.58, O 2.68, O 2.78, Na 2.94", "guest_moves_Å": 3.3, "film's_largest_move_Å": 1.5, "lesser_sites_passed": 1}, {"top_eV": 0.91, "neighbours_at_the_top_Å": "O 2.21, O 2.28, O 2.34, Na 2.98, Na 3.37", "next_site_eV": 0.48, "neighbours_there_Å": "O 2.21, O 2.25, O 2.25, O 2.46", "guest_moves_Å": 2.2, "film's_largest_move_Å": 1.5}, {"top_eV": 1.21, "neighbours_at_the_top_Å": "O 2.28, O 2.42, O 2.55, O 2.67, Na 2.91, Na 3.18", "next_site_eV": 0.3, "neighbours_there_Å": "O 2.33, O 2.38, O 2.44, O 2.50, O 2.59", "guest_moves_Å": 4.8, "film's_largest_move_Å": 3.0, "lesser_sites_passed": 1}], "film's_bonds_changed_at_the_end": {"broken": {"Na–O": 9}, "made": {"Na–O": 6}}, "lasting_change_in_the_film_eV": -0.49}}, "cell 2": {"search": "167 pulls and 7 bands met 75 sites and 21 converged saddles, in 5,598 force calls, of which the last 4,200 gained little or nothing.", "barrier_eV": {"r²SCAN": 0.59, "r²SCAN+rVV10": 0.56, "PBEsol": 0.57, "HSE06": 0.63, "DD-PBE0": 0.62}, "r²SCAN": {"lowest_site": {"film's_bonds_changed": {"broken": {"Na–O": 8}, "made": {"Na–O": 7}}, "neighbours_Å": "O 2.29, O 2.54, O 2.57, Na 3.41", "guest's_Bader_charge_e": 0.91, "cell's_moment_μB": 0, "film's_strain_energy_eV": 0.97, "atoms_within_3.6_Å_of_the_guest_xyz": "O 0.80 0.70 -2.03; O 2.23 0.06 1.20; O -1.49 1.22 1.70; O 2.21 -2.04 -0.21; O -1.41 -2.67 0.19; Na 0.12 0.34 3.25; Na 0.25 2.80 -1.91; Na -2.11 0.17 -2.67; Si 2.93 -1.42 1.11; Na 3.03 0.93 -1.52"}, "highest_top": {"distance_from_the_lowest_site_Å": 6.6, "film's_bonds_changed_since_then": {"broken": {"Na–O": 7}, "made": {"Na–O": 8}}, "neighbours_Å": "O 2.29, O 2.31, O 2.58, Na 3.04", "guest's_Bader_charge_e": 0.9, "cell's_moment_μB": 0, "film's_strain_energy_eV": 0.84, "atoms_within_3.6_Å_of_the_guest_xyz": "O -0.98 1.67 1.23; O 1.03 0.40 -2.03; O 0.31 -1.87 1.75; O -0.44 2.46 -1.58; O -1.98 -0.61 2.12; Si -1.35 0.85 2.53; Na -1.38 -2.15 -1.64; Na 1.01 2.83 0.80; Si -1.29 -2.07 2.02; Si 1.05 2.08 -2.17; O -2.81 -0.35 -1.50; Na -2.77 1.59 -0.49; O -1.87 -2.72 0.64; O -0.03 0.54 3.46; O 2.23 2.55 -1.14"}, "hops": [{"top_eV": 0.4, "neighbours_at_the_top_Å": "O 2.46, O 2.51, O 2.62, O 2.78, Na 2.99", "next_site_eV": 0.1, "neighbours_there_Å": "O 2.32, O 2.38, O 2.40, O 2.68, Na 3.50", "guest_moves_Å": 7.4, "film's_largest_move_Å": 1.3, "lesser_sites_passed": 6}, {"top_eV": 0.29, "neighbours_at_the_top_Å": "O 2.37, O 2.45, O 2.69, O 2.79, O 2.88, Na 3.31", "next_site_eV": 0.08, "neighbours_there_Å": "O 2.25, O 2.26, O 2.45, O 2.62, Na 3.06", "guest_moves_Å": 4.1, "film's_largest_move_Å": 1.5, "lesser_sites_passed": 2}, {"top_eV": 0.28, "top_is": "the highest point of a pull or a band, as no saddle converged", "neighbours_at_the_top_Å": "O 2.21, O 2.24, O 2.33, Na 2.88, Na 3.01", "next_site_eV": 0.01, "neighbours_there_Å": "O 2.37, O 2.55, O 2.56, O 2.69, Na 2.85", "guest_moves_Å": 1.3, "film's_largest_move_Å": 2.2, "lesser_sites_passed": 3}, {"top_eV": 0.59, "neighbours_at_the_top_Å": "O 2.29, O 2.31, O 2.58, Na 3.04", "next_site_eV": 0.11, "neighbours_there_Å": "O 2.19, O 2.21, O 2.29, O 2.57, O 2.80, Na 2.95", "guest_moves_Å": 3.8, "film's_largest_move_Å": 1.3, "lesser_sites_passed": 1}, {"top_eV": 0.26, "top_is": "the highest point of a pull or a band, as no saddle converged", "neighbours_at_the_top_Å": "O 2.15, O 2.19, O 2.32, O 2.47", "next_site_eV": 0.07, "neighbours_there_Å": "O 2.15, O 2.17, O 2.41, O 2.49, Na 2.79, O 2.83", "guest_moves_Å": 1.2, "film's_largest_move_Å": 1.1}, {"top_eV": 0.37, "neighbours_at_the_top_Å": "O 2.17, O 2.33, O 2.42, Na 2.93, Na 3.44", "next_site_eV": 0.0, "neighbours_there_Å": "O 2.29, O 2.54, O 2.57, Na 3.41", "guest_moves_Å": 3.1, "film's_largest_move_Å": 2.2}], "film's_bonds_changed_at_the_end": "none", "lasting_change_in_the_film_eV": 0.0}}}, "run_times": ["further relaxations at one charge, in r²SCAN at the searches' cutoff, in our DFT code, 2 runs (109 atoms): 536 to 736 s each on 8 vCPUs (AMD EPYC).", "a stretch of the search for hops, in r²SCAN at the searches' cutoff, in our DFT code, 3 runs (109 atoms): 4,947 to 7,449 s each on 16 vCPUs (AMD EPYC, Intel Xeon, Intel Xeon 6975P-C).", "single points in r²SCAN, with the search for lower states, in our DFT code, 8 runs (108 to 109 atoms): 54 to 651 s each on 8 vCPUs (AMD EPYC, Intel Xeon).", "single points in r²SCAN, then r²SCAN+rVV10, then PBEsol, with the search for lower states, in our DFT code, 6 runs (109 atoms): 115 to 194 s each on 8 vCPUs (Intel Xeon).", "single points in HSE06, then DD-PBE0, with the search for lower states, in our DFT code, 3 runs (109 atoms): 15 to 17 s each on one H100.", "relaxations of the film with the guest taken out, in r²SCAN at the searches' cutoff, in our DFT code, 2 runs (108 atoms): 357 to 398 s each on 4 vCPUs (AMD EPYC, Intel Xeon).", "single point with r²SCAN, then the RPA, in our DFT code, 3 runs (109 atoms): 38 s each on one H100.", "single points in HSE06, then DD-PBE0, with the search for lower states, in our DFT code, 3 runs (109 atoms): 144 to 208 s each on 16 vCPUs (AMD EPYC, Intel Xeon)."]}